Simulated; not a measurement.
{"formula": "Ag2CoAlF7", "space_group": "P-1", "property": "electric field gradients and quadrupole couplings", "method": {"name": "r²SCAN+U (U = 2.3 eV on Co)", "program": "dft", "known_error": "In our tests on 74 crystals, none a known magnet or with a U, 83 quadrupole couplings lay typically 10% from the measured ones, but small ones can be far off, and in four salts with nearly degenerate d orbitals Fe's Mössbauer splittings were mostly 1.6 to 3 times too large."}, "notes": ["The gradients are for atoms at rest. Vzz is the tensor's principal value of largest size. A coupling is the size of eQVzz/h, for the isotope's tabulated quadrupole moment Q (Stone, IAEA, INDC(NDS)-0833, 2021). A site's number counts its element's sites in the structure's order.", "The gradients are those of the magnetic state, whose order, uneven filling of the orbitals or slight distortion can give a site a gradient or an asymmetry that the structure's symmetry forbids. Where it makes a site's atoms differ, the largest is given. An NQR line leaves out the hyperfine field of that order, which would split it.", "The remaining notes are on the crystal's structure and ground state.", "In our tests on five chlorides and bromides, the gap in r²SCAN with a U was up to 1.5 eV too narrow. We have tested no fluoride, whose gap may be several eV too narrow.", "r²SCAN+U can choose the wrong magnetic order, or give one to a crystal that really has none.", "With a U, an order of the d orbitals can distort a crystal far more than it really does."], "caution": "The crystal's structure or ground state is in some doubt; see the notes after the results.", "structure": {"cell": {"a": 7.215, "b": 7.265, "c": 7.282, "alpha": 88.21, "beta": 60.38, "gamma": 60.71}, "sites": [["Ag", "1a", 0, 0, 0], ["Ag", "1b", 0, 0, 0.5], ["Ag", "1c", 0, 0.5, 0], ["Ag", "1d", 0.5, 0, 0], ["Co", "1g", 0, 0.5, 0.5], ["Co", "1h", 0.5, 0.5, 0.5], ["Al", "1e", 0.5, 0.5, 0], ["Al", "1f", 0.5, 0, 0.5], ["F", "2i", 0.1293, 0.6218, 0.6203], ["F", "2i", 0.2335, 0.1835, 0.4815], ["F", "2i", 0.2657, 0.7945, 0.1255], ["F", "2i", 0.2726, 0.4348, 0.1811], ["F", "2i", 0.3116, 0.127, 0.7951], ["F", "2i", 0.3852, 0.8204, 0.5623], ["F", "2i", 0.3985, 0.5125, 0.8163]], "relaxed_in": "r²SCAN+U (U = 2.3 eV on Co)", "starting_structure": "a calculated one from the Materials Cloud three-dimensional crystals database, as copied in the data set Massive Atomic Diversity"}, "values": {"sites": {"Ag1": {"Vzz_1e21_V_per_m2": 7.76, "asymmetry": 0.73}, "Ag2": {"Vzz_1e21_V_per_m2": -4.42, "asymmetry": 0.52}, "Ag3": {"Vzz_1e21_V_per_m2": -4.94, "asymmetry": 0.64}, "Ag4": {"Vzz_1e21_V_per_m2": 7.51, "asymmetry": 0.73}, "Co1": {"Vzz_1e21_V_per_m2": 9.45, "asymmetry": 0.35, "isotope": "59Co", "quadrupole_coupling_size_MHz": 96.0, "highest_NQR_line_MHz": 20.3}, "Co2": {"Vzz_1e21_V_per_m2": 9.49, "asymmetry": 0.19, "isotope": "59Co", "quadrupole_coupling_size_MHz": 96.4, "highest_NQR_line_MHz": 20.6}, "Al1": {"Vzz_1e21_V_per_m2": 0.33, "asymmetry": 0.2, "Vzz_axis": "at 71° to its shortest bond (to F)", "isotope": "27Al", "quadrupole_coupling_size_MHz": 1.16, "highest_NQR_line_MHz": 0.344}, "Al2": {"Vzz_1e21_V_per_m2": 0.34, "asymmetry": 0.23, "Vzz_axis": "at 70° to its shortest bond (to F)", "isotope": "27Al", "quadrupole_coupling_size_MHz": 1.21, "highest_NQR_line_MHz": 0.358}, "F1": {"Vzz_1e21_V_per_m2": 4.89, "asymmetry": 0.3}, "F2": {"Vzz_1e21_V_per_m2": 7.86, "asymmetry": 0.45}, "F3": {"Vzz_1e21_V_per_m2": 6.06, "asymmetry": 0.46}, "F4": {"Vzz_1e21_V_per_m2": 7.57, "asymmetry": 0.33}, "F5": {"Vzz_1e21_V_per_m2": 6.02, "asymmetry": 0.48}, "F6": {"Vzz_1e21_V_per_m2": 7.51, "asymmetry": 0.33}, "F7": {"Vzz_1e21_V_per_m2": 7.81, "asymmetry": 0.52}}}, "ground_state": {"method": "r²SCAN+U", "program": "dft", "energy_above_hull_meV_per_atom": 6, "magnetic_order": "ferrimagnetic"}, "notes_on_the_results": {"notes": ["By Löwdin's projections, Al1's p orbital along the axis of Vzz holds 0.37 electrons, and the two across it 0.38 each on average; Al2's p orbital along the axis of Vzz holds 0.37 electrons, and the two across it 0.38 each on average. These counts move charge from anions to cations, so they compare only between sites with like neighbours, and to about 0.03 electron. So small an imbalance says little about the gradient.", "The remaining notes are on the crystal's structure and ground state.", "The crystal's structure is within 0.1 Å of space group C2/c.", "The crystal's relaxation began in space group Imma with 22 atoms in the primitive cell, and didn't keep that symmetry.", "Its opposed Co moments are equal, as in an antiferromagnet, and it counts as ferrimagnetic only because no symmetry relates their sites.", "The electrons with a U may settle in several states, and this is the lowest that a search found in this cell."]}, "run_times": {"this_property": ["r²SCAN+U single point with electric field gradients (22 atoms, 150 k-points, spin-polarised): 62 s on 16 vCPUs (Intel Xeon).", "r²SCAN+U single point (22 atoms, 150 k-points, spin-polarised): 41 s on 16 vCPUs (AMD EPYC).", "Together these used 27 vCPU-minutes."]}}